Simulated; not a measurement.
{"formula": "MgMoO4", "space_group": "P2/c", "property": "point defect", "of": {"defect": "F on O's site", "site": ["O", "4g", 0.2836, 0.3931, 0.0591]}, "method": {"name": "r²SCAN supercell at one k-point, searched from several starting structures in PBEsol, corrected for its size, and set against HSE06's band edges", "program": "VASP 6.6.1, with our DFT code for the band edges and the permittivity, and pydefect 0.10.1 for the correction", "known_error": "Twenty donors' levels were 0.15 eV from measured ones on average, but the seven deeper than 0.1 eV were 0.4 off and the worst 1.4; formation energies were 0.5 eV off for Schottky and Frenkel pairs, nearly all in halides, and a like calculation of neutral oxygen vacancies was 0.8 eV off."}, "notes": ["Charges from +1 to −1 were calculated, in a supercell of 96 atoms whose images lie 11.0 Å apart. There, at one mean-value k-point, away from Γ, VASP relaxed eleven defect structures with PBEsol, and then, with r²SCAN, the best at each charge that the defect held. A relaxation stops, often at its first step in the second functional, once it is predicted to gain under 4 meV more in the first or 8 meV in the second, and that gain is counted. One that runs out of steps may have up to 50 meV left. The size correction (after Kumagai and Oba) uses a static permittivity of 11.3 to 19.8 by axis. Of two sites it is on the one that is lowest at a charge of +1, by 0.22 eV in PBEsol. Its other charges were started only there, and on another site its levels may differ.", "Only the nearest neighbours are listed, so longer bonds may be left out. In such a compound of Mo, HSE06's gap may be too wide as well as too narrow, and the levels' depths err with it. The edges' error also passes into the formation energies of charged states, and of those with a shallow or localised carrier.", "The remaining notes are on the crystal's structure and ground state.", "The gap in r²SCAN is typically 20 to 30% too narrow, by our tests."], "caution": "Some of these results are doubtful; see the notes after them.", "structure": {"cell": {"a": 4.691, "b": 5.701, "c": 4.884, "beta": 89.98}, "sites": [["Mg", "2e", 0, 0.177, 0.25], ["Mo", "2f", 0.5, 0.6895, 0.25], ["O", "4g", 0.2438, 0.1217, 0.5975], ["O", "4g", 0.2836, 0.3931, 0.0591]], "relaxed_in": "r²SCAN", "starting_structure": "a calculated one from the Materials Cloud three-dimensional crystals database, as copied in the data set Massive Atomic Diversity"}, "values": {"host_band_gap_eV": 3.95, "stable_charges": [1, 0], "further_charges_may_be_stable": true, "transition_levels": [{"charges": "+1/0", "above_valence_band_eV": 2.91, "below_conduction_band_eV": 1.03, "kind": "electron localised at the defect"}], "formation_energy_with_fermi_level_at_valence_band_top_eV": {"+1": -2.65, "0": 0.27}, "formation_energy_with_fermi_level_in_mid_gap_eV": -0.67, "growth_for_these_energies": {"favours_the_defect": "most", "chemical_potentials_from_elements_at_0_K_eV": {"F": -3.59, "O": -2.12}, "in_equilibrium_with": ["solid MgF₂ from the Materials Project", "solid MoO₂ from the Materials Project"]}, "unpaired_electrons": {"+1": 0, "0": 1}, "capture_of_a_carrier": {"charge_before": 0, "captures": "hole", "zero_phonon_line_eV": 2.91, "relaxation_energy_eV": 0.88, "mean_phonon_energy_meV": 80, "huang_rhys_factor": 10.9, "classical_barrier_to_nonradiative_capture_eV": 1.18, "emission_peak_if_radiative_eV": 2.04, "emission_width_at_300_K_eV": 0.65}}, "ground_state": {"method": "r²SCAN", "program": "our DFT code", "energy_above_hull_meV_per_atom": 6, "magnetic_order": "none"}, "notes_on_the_results": {"notes": ["Aligned by the mean electrostatic potential, HSE06's valence-band top lies 0.74 eV below r²SCAN's, and its conduction-band bottom 0.29 eV above r²SCAN's, whose gap is 2.91 eV with the supercell's settings. Unless it is said below, a deep level stays put while those edges move, so its depth changes by that edge's shift.", "At the level (+1/0) the electron is localised on a single Mo (one with 1 F and 5 O neighbours). Its energy is taken from the orbital that it fills, in the distorted cell with that orbital empty, since r²SCAN would spread it out, and moves with the conduction-band bottom from r²SCAN to HSE06. It isn't known whether the defect can turn negative, since no starting structure put a second electron into the first one's distortion.", "At a charge of +1, it has 1 Mg at 2.00 Å and 2 Mo at 2.13 to 2.35 Å, where O had 2 Mo at 1.88 to 2.18 Å and 1 Mg at 2.04 Å. At a charge of 0 the defect has the localised electron. 71% of its orbital is on one Mo, with 12% on one O nearby. The Mo's 5 bonds to O, of 1.76 to 2.12 Å, lengthen by between 0.00 and 0.08 Å, and its bond to F, of 2.13 Å, lengthens by 0.05 Å.", "At a charge of 0 the defect can capture a hole from the valence-band top, which frees 2.91 eV. The atoms then move, by 1.6 amu^½ Å in mass-weighted distance, and give 0.88 eV to phonons, so the emission peaks at 2.04 eV. Of that relaxation, 0.29 eV is the correction for the cell's size, mostly for the ions' polarisation beyond it. The motion and its forces are only those within the cell. By the forces that set off that motion, the phonons' mean energy is 80 meV, and so the Huang–Rhys factor is 11. That makes the band 0.62 eV wide at half its height in the cold, and 0.65 eV at 300 K. The two states' parabolas cross 1.2 eV up, which is the classical barrier to capture without light. Any error in HSE06's gap passes into these energies. Stiff modes rule the phonons' mean energy, so the Huang–Rhys factor is a lower bound. The hole is taken from its band's edge, though by this method it first traps itself in this crystal, by 0.63 eV, which would lower the zero-phonon line by as much. In our tests in GaN, this method's emission peaks were 0.15 to 0.9 eV too low.", "At a charge of −1 the extra electrons spread widely from each of the search's usual starting structures that settled in PBEsol, whose conduction band lies too low. A DX centre isn't ruled out.", "By this method an electron also traps itself in the perfect crystal, by 0.29 eV, so no more than the rest of its depth binds it to the defect.", "F₂ and O₂ are taken as no richer than at 1000 K and 1 bar, and all else is at 0 K. With the Fermi level less than 2.65 eV above the valence-band top its energy is below zero, so it would form until it had pushed the Fermi level back.", "The remaining notes are on the crystal's structure and ground state.", "The crystal lies 6 meV per atom above another structure of this formula, a measured one (COD 2300504) in space group C2/m."]}, "run_times": {"this_property": ["Our DFT code, r²SCAN single point (12 atoms, 72 k-points): 7 s on 4 vCPUs (AMD EPYC).", "Our DFT code, HSE06 single point with band energies (12 atoms, 72 k-points, bands at 5 k-points): 58 s on 16 vCPUs (AMD EPYC).", "Our DFT code, r²SCAN single point with band energies (12 atoms, 160 k-points, bands at 4 k-points): 10 s on 4 vCPUs (AMD EPYC).", "Our DFT code, r²SCAN DFPT Γ-point phonons, permittivity and Born charges with their ground state (12 atoms, 108 k-points, further k-points of its own for the field's response): 21 s on 16 vCPUs (Intel Xeon).", "pydefect, finite-size charge corrections, 18 runs: 2 to 4 s each on 4 vCPUs, summing to 56 s.", "Its runs, timed or not, include those on the perfect crystal, and any on an element, but not those behind its hull of competing phases."]}}